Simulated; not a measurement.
{"formula": "Zr5Ge2Sb", "space_group": "I4/mcm", "property": "relaxed structure and formation energy", "method": {"name": "r²SCAN", "program": "dft", "known_error": "On alloys and other crystals with few anions or none in our tests, it missed measured formation enthalpies by 0.05 eV per atom and volumes by 1.5% on average. Its competing phases and elements may have used any of our builds. Put on one zero, their energies agreed within 0.13 meV per atom in nine of ten, but about one magnetic run in fifty ended in another state."}, "notes": ["A learned potential took the relaxation's first steps, and DFT finished it. No distortion of lower symmetry was looked for, except any that an order of spins or orbitals brings, so the crystal may be unstable against one.", "The values with spin–orbit coupling rest on a further run, with no atom moved. All the others leave it out.", "The hull is built from a list of measured and predicted phases of these elements, in the same method. Most of those were relaxed by a learned potential and then loosely by DFT, which in a few left the potential's cell as it was.", "In our tests the cohesive energies of 22 transition metals missed by 0.4 eV per atom on average, and a compound carries its elements' errors in proportion.", "The states at the Fermi level are averaged over about 0.1 eV.", "A label such as Zr1 counts that element's sites, in the structure's order.", "The formation energy is relative to ω-Zr (lower in r²SCAN than its usual form), diamond Ge and rhombohedral Sb.", "Our list of phases has no other structure of this formula, so none was compared."], "structure": {"cell": {"a": 7.156, "c": 12.89}, "sites": [["Zr", "4c", 0, 0, 0], ["Zr", "16l", 0.1608, 0.6608, 0.1458], ["Ge", "8h", 0.3627, 0.8627, 0], ["Sb", "4a", 0, 0, 0.25]], "relaxed_in": "r²SCAN", "before_relaxation": {"source": "a calculated one from the Alexandria database", "space_group": "I4/mcm", "cell": {"a": 7.188, "c": 12.87}, "sites": [["Zr", "4c", 0, 0, 0], ["Zr", "16l", 0.1603, 0.6603, 0.1466], ["Ge", "8h", 0.3625, 0.8625, 0], ["Sb", "4a", 0, 0, 0.25]]}}, "values": {"formation_energy_eV_per_atom": -0.861, "energy_above_hull_meV_per_atom": 0, "cohesive_energy_eV_per_atom": 5.71, "band_gap_eV": 0.0, "states_at_fermi_level_per_eV_per_atom": 0.81, "unenhanced_sommerfeld_coefficient_mJ_per_K2_per_mol_of_atoms": 1.92, "density_g_per_cm3": 7.28, "volume_Å3_per_atom": 20.63, "magnetic_order": "none", "formation_energy_with_spin_orbit_eV_per_atom": -0.862, "band_gap_with_spin_orbit_eV": 0.0, "states_at_fermi_level_with_spin_orbit_per_eV_per_atom": 0.81, "dimensions_of_bonding": 3, "is_polar": false, "nearest_neighbours_Å": {"Zr–Ge": 2.77, "Zr–Sb": 3.0}, "neighbours": {"Zr1": "4 Ge at 2.77 Å, 2 Sb at 3.22 Å and 8 Zr at 3.28 Å", "Zr2": "3 Ge (1 at 2.78 and 2 at 2.85 Å), 2 Sb at 3.00 Å and 11 Zr at 3.24 to 3.80 Å", "Ge": "8 Zr (2 at 2.77, 2 at 2.78 and 4 at 2.85 Å) and 1 Ge at 2.78 Å", "Sb": "10 Zr (8 at 3.00 and 2 at 3.22 Å)"}, "lowest_mixture_of_other_formulas": [{"formula": "Zr5Ge3", "space_group": "P6_3/mcm", "share_of_atoms": 0.5, "formation_energy_eV_per_atom": -0.874, "structure_is_from": "the Materials Project"}, {"formula": "Zr5GeSb2", "space_group": "I4/mcm", "share_of_atoms": 0.5, "formation_energy_eV_per_atom": -0.843, "structure_is_by_analogy": true}], "energy_above_that_mixture_meV_per_atom": -3}, "notes_on_the_results": {"notes": ["The relaxed crystal is itself among the listed phases, one from Alexandria.", "No lower state came from starting with parallel or opposed spins."]}, "run_times": {"relaxation_and_ground_state": ["The learned potential PET-MAD, first guess at the structure, which DFT may not use (16 atoms): 15 s on 4 vCPUs (AMD EPYC).", "r²SCAN single point, 7 runs (16 atoms): from 15 s (5×5×5 k-mesh, light settings) to 37 s (5×5×5 k-mesh, spin-polarised, light settings) on 4 vCPUs (AMD EPYC), summing to 3.3 min.", "r²SCAN single point, 5 runs (16 atoms, 5×5×5 k-mesh, spin-polarised, light settings): 12 to 26 s each on 16 vCPUs (AMD EPYC), summing to 90 s.", "r²SCAN relaxation (16 atoms, 147 k-points, 6 steps): 12 s on 16 vCPUs (AMD EPYC).", "r²SCAN single point with band energies (16 atoms, 147 k-points, bands at 94 k-points): 18 s on 16 vCPUs (AMD EPYC).", "r²SCAN single point with density of states (16 atoms, 75 k-points, 600-point k-mesh for the density of states): 13 s on 16 vCPUs (Intel Xeon).", "r²SCAN+SOC single point with density of states (16 atoms, 75 k-points, 600-point k-mesh for the density of states): 36 s on 16 vCPUs (AMD EPYC).", "Together these used 59 vCPU-minutes."]}}